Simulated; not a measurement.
{"formula": "Al2SiO5", "space_group": "P-1", "property": "dielectric response", "method": {"name": "r²SCAN perturbation theory, at 0 K", "program": "dft", "known_error": "In our tests against measurements, in r²SCAN, electronic permittivities of main-group and closed-shell compounds were typically 4% too high (65 crystals), and static ones under 20 were 4% off (85, mostly measured at room temperature)."}, "notes": ["The indices and the reflectance, at normal incidence, hold well below the gap and above the vibrations, and the polarisability is by Clausius and Mossotti's relation. A single permittivity is a mean over directions, and the single index and the reflectance follow from the mean electronic permittivity. The principal indices are listed lowest first, and the birefringence is their spread.", "Tensors have x along a and y in the plane of a and b, and a Born tensor is that of the atom at its site's listed position, with a row for each direction of the field. An element's sites are numbered in the structure's order.", "The listed frequencies are harmonic, at Γ and transverse, with each degenerate set given once. Stability away from Γ wasn't calculated.", "The remaining notes are on the crystal's structure and ground state.", "The gap in r²SCAN is typically 20 to 30% too narrow, by our tests."], "values": {"static_permittivity": 8.07, "electronic_permittivity": 2.92, "ionic_permittivity": 5.15, "refractive_index": 1.71, "principal_refractive_indices": [1.703, 1.711, 1.717], "birefringence": 0.014, "reflectance_below_the_gap": 0.069, "electronic_polarisability_Å3_per_formula_unit": 6.85, "static_permittivity_tensor": [[8.21, 0.06, 0.1], [0.06, 8.22, -0.15], [0.1, -0.15, 7.79]], "electronic_permittivity_tensor": [[2.94, 0, -0.01], [0, 2.9, 0.01], [-0.01, 0.01, 2.93]], "born_charges_e": [{"site": "Al1", "mean": 2.99, "tensor": [[2.91, 0.02, 0.08], [-0.07, 2.93, 0.06], [-0.26, 0.05, 3.12]]}, {"site": "Al2", "mean": 3.04, "tensor": [[3.12, -0.03, -0.19], [-0.05, 3.04, 0], [-0.19, -0.01, 2.97]]}, {"site": "Al3", "mean": 3.0, "tensor": [[3.11, -0.07, -0.11], [-0.01, 3.01, -0.06], [-0.03, -0.05, 2.89]]}, {"site": "Al4", "mean": 3.1, "tensor": [[3.23, 0, -0.02], [0.09, 2.96, 0.07], [0.28, 0.05, 3.11]]}, {"site": "Si1", "mean": 3.3, "tensor": [[3.25, 0.14, 0.03], [0.07, 3.3, -0.12], [0.02, 0.08, 3.34]]}, {"site": "Si2", "mean": 3.3, "tensor": [[3.24, -0.12, 0.12], [-0.06, 3.3, 0.12], [0.09, -0.04, 3.36]]}, {"site": "O1", "mean": -1.84, "tensor": [[-2.05, 0.13, -0.45], [0.15, -1.51, -0.16], [-0.38, -0.17, -1.96]]}, {"site": "O2", "mean": -1.84, "tensor": [[-2.06, -0.35, -0.31], [-0.36, -1.49, -0.16], [-0.25, -0.14, -1.99]]}, {"site": "O3", "mean": -1.93, "tensor": [[-2.0, 0.23, 0], [0.28, -1.94, 0.13], [0.01, 0.11, -1.85]]}, {"site": "O4", "mean": -1.86, "tensor": [[-1.53, -0.23, 0.09], [-0.22, -2.25, -0.37], [0.07, -0.38, -1.81]]}, {"site": "O5", "mean": -1.88, "tensor": [[-1.77, -0.02, 0.01], [-0.04, -2.1, 0.62], [0.01, 0.56, -1.78]]}, {"site": "O6", "mean": -1.89, "tensor": [[-1.77, 0.03, 0], [0.04, -2.57, -0.12], [-0.01, -0.06, -1.33]]}, {"site": "O7", "mean": -1.92, "tensor": [[-2.02, -0.2, 0.12], [-0.23, -2.04, -0.05], [0.14, -0.02, -1.72]]}, {"site": "O8", "mean": -1.86, "tensor": [[-1.54, 0.24, -0.08], [0.23, -1.73, 0.38], [-0.08, 0.35, -2.32]]}, {"site": "O9", "mean": -1.85, "tensor": [[-2.06, -0.16, 0.44], [-0.17, -1.5, -0.22], [0.38, -0.2, -1.97]]}, {"site": "O10", "mean": -1.85, "tensor": [[-2.05, 0.38, 0.28], [0.36, -1.43, -0.12], [0.22, -0.13, -2.06]]}], "infrared_active_frequencies_cm-1": [235, 246, 257, 278, 295, 308, 318, 329, 342, 355, 374, 382, 386, 388, 402, 426, 440, 446, 456, 464, 488, 497, 508, 521, 530, 540, 544, 564, 569, 587, 604, 627, 638, 658, 674, 689, 734, 878, 883, 908, 918, 938, 947, 980, 1021], "permittivity_that_each_adds": [0.09, 0.03, 0.03, 0.05, 0.05, 0.13, 0.1, 0.12, 0.02, 0.03, 0.01, 0.2, 0.11, 0.21, 0.05, 0.47, 0.04, 0.41, 0.01, 0.51, 0.05, 0.42, 0.02, 0.05, 0.05, 0.21, 0.01, 0.22, 0.22, 0.21, 0.18, 0.11, 0.14, 0.02, 0.05, 0.03, 0.01, 0.09, 0.03, 0.03, 0.04, 0.14, 0.02, 0.11, 0.02], "other_optical_frequencies_cm-1": [179, 207, 227, 245, 251, 278, 291, 292, 302, 317, 327, 342, 361, 373, 378, 386, 394, 405, 420, 437, 440, 450, 467, 488, 494, 513, 516, 547, 564, 573, 588, 607, 619, 630, 638, 656, 670, 688, 706, 727, 892, 902, 917, 938, 946, 951, 960, 1001], "highest_polar_longitudinal_frequency_cm-1": 1095}, "measured": ["Measured: refractive index 1.72 (kyanite, natural mineral).", "Measured: refractive index 1.72 (kyanite, at 589 nm, mineral).", "Measured: size of the birefringence 0.0165 (kyanite, single crystal, average value for the natural mineral).", "Measured: size of the birefringence 0.016 (kyanite, single crystal, at 589 nm).", "Measured: size of the birefringence 0.016 (kyanite, single crystal, at 589 nm, maximum birefringence).", "Measured: static permittivity 7.8 (kyanite).", "Measured: static permittivity 7.8 (kyanite, at 1 MHz)."], "structure": {"cell": {"a": 5.572, "b": 7.126, "c": 7.851, "alpha": 74, "beta": 89.97, "gamma": 78.88}, "sites": [["Al", "2i", 0.042, 0.3246, 0.296], ["Al", "2i", 0.1405, 0.9004, 0.3864], ["Al", "2i", 0.3357, 0.1115, 0.083], ["Al", "2i", 0.4504, 0.7028, 0.6988], ["Si", "2i", 0.2065, 0.7037, 0.065], ["Si", "2i", 0.3106, 0.2912, 0.6684], ["O", "2i", 0.0344, 0.2911, 0.0533], ["O", "2i", 0.0711, 0.2823, 0.5547], ["O", "2i", 0.1392, 0.8785, 0.6307], ["O", "2i", 0.1669, 0.8914, 0.1524], ["O", "2i", 0.2558, 0.4983, 0.2309], ["O", "2i", 0.2555, 0.501, 0.7249], ["O", "2i", 0.3192, 0.1224, 0.3151], ["O", "2i", 0.3711, 0.1094, 0.8532], ["O", "2i", 0.4353, 0.7167, 0.9354], ["O", "2i", 0.4549, 0.7249, 0.4546]], "relaxed_in": "r²SCAN", "starting_structure": "a measured one from the Crystallography Open Database"}, "ground_state": {"method": "r²SCAN", "program": "dft", "energy_above_hull_meV_per_atom": 0, "magnetic_order": "none"}, "notes_on_the_results": {"notes": ["Of the 5.15 that the ions add to the mean permittivity, 0.51 comes from the vibration at 464 cm⁻¹ (kinetic energy 60% O and 33% Al), 0.47 from that at 426 cm⁻¹ (57% O and 37% Al) and 0.42 from that at 497 cm⁻¹ (51% O and 43% Al). The lowest vibration that adds 0.1 or more is at 308 cm⁻¹ (68% O and 25% Si), and adds 0.13. The polar vibrations' mean frequency, weighted by what each adds and taken over inverse squares, is 458 cm⁻¹. That leaves out those under 246 cm⁻¹, which together add only 0.09.", "The lowest optical vibration's kinetic energy is 50% O, 32% Al and 18% Si, and the highest one's 65% O and 33% Si.", "The structure's symmetry forbids piezoelectricity."]}, "run_times": {"this_property": ["r²SCAN DFPT Γ-point phonons, permittivity and Born charges with their ground state (32 atoms, 36 k-points): 2.6 min on one H100 GPU."]}}